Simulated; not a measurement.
{"formula": "CuGeF5", "space_group": "Immm", "property": "electric field gradients and quadrupole couplings", "method": {"name": "r²SCAN", "program": "dft", "known_error": "In our tests on 74 crystals, 83 quadrupole couplings of various elements lay typically 10% from the measured ones, and within 25% four times in five, though small ones can be far off."}, "notes": ["The gradients are for atoms at rest. Vzz is the tensor's principal value of largest size. A coupling is the size of eQVzz/h, for the isotope's tabulated quadrupole moment Q (Stone, IAEA, INDC(NDS)-0833, 2021). A site's number counts its element's sites in the structure's order.", "The remaining notes are on the crystal's structure and ground state.", "r²SCAN puts Cu's and Ag's filled d levels too high, so such a compound's gap is typically 1 to 2 eV too narrow, and can close."], "caution": "Some of these results are doubtful; see the notes after them.", "values": {"sites": {"Cu": {"Vzz_1e21_V_per_m2": -2.94, "asymmetry": 0.81, "Vzz_axis": "along c (towards a neighbouring F)", "isotope": "63Cu", "quadrupole_coupling_size_MHz": 15.7, "highest_NQR_line_MHz": 8.65}, "Ge": {"Vzz_1e21_V_per_m2": 12.8, "asymmetry": 0.21, "isotope": "73Ge", "quadrupole_coupling_size_MHz": 60.6, "highest_NQR_line_MHz": 10.1}, "F1": {"Vzz_1e21_V_per_m2": 19.4, "asymmetry": 0.04}, "F2": {"Vzz_1e21_V_per_m2": 15.4, "asymmetry": 0.39}, "F3": {"Vzz_1e21_V_per_m2": 18.6, "asymmetry": 0.06}}}, "structure": {"cell": {"a": 3.782, "b": 6.411, "c": 7.556}, "sites": [["Cu", "2a", 0, 0, 0], ["Ge", "2c", 0.5, 0.5, 0], ["F", "2d", 0.5, 0, 0.5], ["F", "4h", 0, 0.2775, 0.5], ["F", "4i", 0, 0, 0.264]], "relaxed_in": "r²SCAN", "starting_structure": "a calculated one from the Alexandria database"}, "ground_state": {"method": "r²SCAN", "program": "dft", "energy_above_hull_meV_per_atom": 90, "magnetic_order": "none"}, "notes_on_the_results": {"notes": ["By Löwdin's projections, Cu's d orbitals hold 9.86 electrons, and dxy + dx²−y² − (dxz + dyz)/2 − dz² is +0.09, with z along the axis of Vzz. These counts move charge from anions to cations, so they compare only between sites with like neighbours, and to about 0.03 electron. A positive imbalance makes Vzz more positive, but uneven p orbitals, which aren't counted, often outweigh it.", "Where the asymmetry is near 1, Vzz's sign and axis say little."]}, "run_times": {"this_property": ["r²SCAN single point with electric field gradients, 2 runs (7 atoms): 8 s (2,304 k-points) and 16 s (4,608 k-points) on 16 vCPUs (AMD EPYC).", "r²SCAN single point (7 atoms, 1,215 k-points): 24 s on 4 vCPUs (AMD EPYC).", "Together these used 8.0 vCPU-minutes."]}}